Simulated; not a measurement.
{"film": "amorphous In–Ga–Zn oxide (In:Ga:Zn = 2:1:3)", "defect": "one added F", "series": "Added F atoms in amorphous In–Ga–Zn oxide (In:Ga:Zn = 2:1:3), from site to site", "method": "Plane-wave PAW DFT in our DFT code, at the one k-point (¼, ¼, ¼) and at the film's own fixed lattice. r²SCAN found the structures, with the middle of a smooth cutoff at 330 eV in the searches and then at 540 eV. HSE06, DD-PBE0 and HISS are single points at those structures, at 510 eV. DD-PBE0 has 1/ε∞ = 0.26 of exact exchange, by the film's calculated ε∞, and HISS is a double range-separated hybrid. An even number of electrons was relaxed without spin, and then tested for a lower magnetic state in r²SCAN, but not in the hybrids. \"HSE06, relaxed\" is no single point, but has each structure converged again in HSE06. At each charge DFT relaxed starting structures about the site. Where a first round of those gave a form of the wanted sort, with an even number of electrons, a learned potential proposed more. The lowest form of that sort was taken, which needn't be the lowest in the cell. Where hops were searched, it then settled, step by step, into any lower minimum that it reaches with its charge kept, either over less than 0.2 eV or, if that minimum is no hop away, by a way no higher than its lowest hop. The film wasn't annealed about it. Only the ion F⁻ was searched, between the film's atoms or in the place of an O that it pushes out. The first starts lay within about 3.5 Å of the chosen O, and were followed wherever they relaxed to. A formation energy has the Fermi level at the same method's conduction edge, counts F from ½F₂ at rest, and has Kumagai and Oba's correction for a charge's images. The edges are from a 2×2×2 mesh through Γ. Electrons that spread over more than a quarter of the atoms are the band's, and give no value. Atoms' charges and spins, lengths and harmonic wavenumbers are r²SCAN's, the last with all but the defect's own atoms held. A free energy adds the ideal gases, those atoms' modes and an O₂'s spin states, less the chosen O's three modes for each O of the film that those atoms include or replace, and no other change in the film's vibrations or edges. To see whether the glass itself had relaxed, each of r²SCAN's forms was undone and relaxed, which can miss a gain. A form one hop away wasn't, and may include one. It's the end of a hop that was recorded, and others may end lower. In, Ga and Zn count as bonded to O, F or N within 2.65, 2.35 and 2.5 Å, and to Cl within 0.35 more. Two anions are bonded within 2.1 Å, or 2.3 with Cl. A metal's count of O leaves out an added O₂. Its bond to O is broken or made if it passes that length by 0.15 Å on both sides. Coordinates are in Å from the middle of the defect's anions, or from the O that has most of a lone hole, as are a form's distances to the chosen site and to other forms. The film's change leaves out any atom that is added or taken out, with its bonds.", "film's_making": "The film is modelled by 7 cubic, periodic and stoichiometric cells of 162 atoms, with no surface and no hydrogen of their own. A learned potential cooled each from a melt, at 10 K/ps from 1,900 to 700 K, at no pressure. 3 more of this film's cells were dropped for beginning to crystallise. r²SCAN relaxed the cells to zero pressure, though a cube keeps a shear stress of about 1 GPa, and aged them: it put a vacancy (neutral, and +2) or a proton at each O, or a hydride beside each metal atom, relaxed, undid that and relaxed again, and kept any form that was over 0.04 eV lower with no O–O or metal–metal bond. A wider search can still find lower ones. A sputtered or ALD film isn't made so, and its structure may differ.", "known_errors": "At 30 sites of ten such defects in three compositions, r²SCAN's search was repeated with up to twice the starts and other random shakes. Of their 55 forms, 51 kept their energy within 0.05 eV. The other four differed by 0.3 to 0.5 eV (20 to 35% of r²SCAN's mean gap), two each way, so a search can miss a lower form. In cells four times as large, relaxed again in r²SCAN at the lower cutoff and with no new search, 55 formation energies moved by 0.13 eV, and 39 levels by 0.12 (root mean squares; both about 9% of that gap). Those of charged added O, of two holes and of two trapped electrons moved by up to 0.5. At the same structures, 16 r²SCAN levels differed in VASP by 0.04 eV, and 47 formation energies by 0.08 (root mean squares; 3 and 6% of that gap).", "lab_check": "No energy or level of this defect in an amorphous film was compared with a measurement, so those and their trends with composition are unchecked. In crystals, the enthalpies of making ZnF₂ and GaF₃ from their metals' oxides and F₂, with O₂ given off, were compared with measured ones, at 298 K and with r²SCAN's harmonic modes. HSE06's were 2.5% off (0.05 eV for each F; a root mean square), within our bar of 0.2 eV, r²SCAN's and DD-PBE0's 3%, and HISS's 6%. HSE06's gap of amorphous InGaZnO₄ is 21% under measured ones, and DD-PBE0's and HISS's are 8 to 9% over.", "cell": {"atoms": "In24 Ga12 Zn36 O90", "side_Å": 12.56, "film's_density_g/cm³": 6.06}, "site": "cell 6, site 121, an O that was chosen at random, apart from its cell's others", "cell's_gap_eV": {"r²SCAN": 1.0, "HSE06": 2.11, "DD-PBE0": 2.89, "HISS": 3.0, "HSE06, relaxed": 2.18}, "calculated_static_permittivity_in_the_correction": 14.4, "charges": [{"charge": "−1", "starting_structures": "45", "it_is": "a fluoride ion", "its_anions": [{"atom": "F", "its_metals_(and_how_many_O_each_has)": "Ga at 2.00 Å (4 O), Zn at 2.05 Å (3 O), In at 2.37 Å (6 O)", "Bader_charge_e": -0.81}], "from_the_chosen_site_Å": 4.54, "film's_change": {"furthest_move": "Zn by 0.51 Å", "move_over_0.5_Å": "1 Zn", "bonds_broken": "1 Zn–O"}, "atoms_within_3.5_Å_xyz": "F 0.00 0.00 0.00; Ga 1.33 -1.40 0.52; Zn -1.01 0.70 -1.65; In -1.88 -0.95 1.07; O 2.40 0.22 0.60; O -2.42 0.69 -0.28; O -0.15 -2.16 1.35; O 1.22 -2.05 -1.21; O 0.12 2.34 1.62; Ga 1.84 1.82 1.33; O -0.60 -0.87 -2.76; O -0.56 2.57 -1.60; Zn 1.45 -0.62 -2.77; O -2.46 -2.02 -0.93; O 0.83 0.26 3.27; In -0.74 -2.82 -1.82", "its_own_atoms'_wavenumbers_cm⁻¹": [433, 270, 223], "formation_energy_eV": {"r²SCAN": -2.88, "HSE06": -2.81, "DD-PBE0": -3.18, "HISS": -3.49, "HSE06, relaxed": -2.83}, "of_which_the_images'_correction_in_r²SCAN_eV": 0.09, "to_add_for_a_free_energy_eV": {"against": "1 bar of F₂", "100 °C": 0.33, "250 °C": 0.46}}], "note_on_the_runs": "A run of rough relaxations has up to four, with the time of all and the steps of the longest.", "run_times": ["rough r²SCAN relaxations of a search, in our DFT code, 13 runs (162 to 163 atoms): 79 to 968 s each on 4 vCPUs (AMD EPYC, Intel Xeon).", "relaxations with a learned potential, and not DFT (163 atoms): 7 s on one shared H100.", "r²SCAN relaxation and single point, in our DFT code, 2 runs (162 to 163 atoms): 141 to 174 s each on 8 vCPUs (AMD EPYC).", "single points in HSE06, DD-PBE0, HISS, with the search for lower states, in our DFT code (163 atoms): 929 s on 16 vCPUs (AMD EPYC).", "HSE06 relaxation and single point, in our DFT code (163 atoms): 554 s on 16 vCPUs (AMD EPYC).", "r²SCAN force constants by finite differences, in our DFT code, 2 runs (162 to 163 atoms): 239 to 353 s each on 8 vCPUs (AMD EPYC, Intel Xeon).", "the molecule F₂ in each method, with its modes, in our DFT code (2 atoms): 148 s on 8 vCPUs (AMD EPYC).", "rough r²SCAN relaxations of a search, in our DFT code (162 atoms): 36 s on 8 vCPUs (AMD EPYC).", "single points in HSE06, DD-PBE0, HISS, with the search for lower states, in our DFT code (162 atoms): 43 s on one H200.", "HSE06 relaxation and single point, in our DFT code (162 atoms): 19 s on one H200.", "single points in r²SCAN, HSE06, DD-PBE0, HISS, with the search for lower states, in our DFT code (162 atoms): 98 s on one H200.", "single points in HSE06, with the search for lower states, in our DFT code (162 atoms): 36 s on one H200."]}